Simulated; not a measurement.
{"formula": "C14H14Cu2I2N4", "space_group": "C2/c", "property": "band gap", "method": {"name": "HSE06, without phonons or spin–orbit coupling, but for the values that name the coupling", "program": "dft", "known_error": "In our tests on 80 compounds of Cu or Ag, HSE06 missed the measured gap by 0.35 eV on average, and was usually too narrow."}, "notes": ["HSE06's band edges were sought on its k-mesh, at points where the ground state's bands lie at or near their edges, and where its own levels pointed to a narrower gap. So a place that symmetry doesn't fix is usually taken from those bands, and is only rough.", "The change that spin–orbit coupling makes to the gap is from HSE06 made self-consistent with it.", "Coordinates of k are in the reciprocal axes of the conventional cell.", "The remaining notes are on the crystal's structure and ground state.", "r²SCAN binds monovalent Cu in halides too weakly against divalent Cu and the metal, by 0.3 to 0.5 eV for each Cu atom in our tests against measurement. So it makes the real CuCl, CuBr and CuI unstable, and halides with less Cu too stable."], "values": {"band_gap_eV": 2.1, "gap_type": "indirect, but nearly direct", "valence_top_at": "zone-boundary point k = (0, 1, 0.5)", "conduction_bottom_at": "near k = (0.29, 0, −0.5)", "least_direct_gap_eV": 2.11, "least_direct_gap_at": "near k = (0.47, 0, −0.47)", "band_gap_with_spin_orbit_eV": 2.03, "least_direct_gap_with_spin_orbit_eV": 2.05}, "structure": {"cell": {"a": 9.278, "b": 13.716, "c": 13.859, "beta": 105.63}, "sites": [["Cu", "4e", 0, 0.0122, 0.25], ["Cu", "4e", 0, 0.201, 0.25], ["C", "8f", 0.0027, 0.2371, 0.9945], ["C", "8f", 0.0049, 0.319, 0.4404], ["C", "8f", 0.0507, 0.3992, 0.303], ["C", "8f", 0.071, 0.0785, 0.5725], ["C", "8f", 0.077, 0.151, 0.5044], ["C", "8f", 0.0859, 0.2451, 0.9246], ["C", "8f", 0.0923, 0.1668, 0.8633], ["N", "8f", 0.0138, 0.0842, 0.8629], ["N", "8f", 0.0301, 0.3099, 0.3544], ["H", "8f", -0.0109, 0.3916, 0.4692], ["H", "8f", 0.0299, 0.4648, 0.3425], ["H", "8f", 0.1363, 0.0123, 0.577], ["H", "8f", 0.1451, 0.1417, 0.4526], ["H", "8f", 0.1465, 0.3112, 0.9179], ["H", "8f", 0.1672, 0.4008, 0.2996], ["H", "8f", 0.1596, 0.1707, 0.8104], ["I", "8f", 0.2501, 0.1095, 0.2687]], "relaxed_in": "r²SCAN+rVV10", "starting_structure": "a measured one from the Crystallography Open Database"}, "ground_state": {"method": "r²SCAN+rVV10", "program": "dft", "energy_above_hull_meV_per_atom": 231, "band_gap_eV": 1.07, "band_gap_with_spin_orbit_eV": 1.05, "magnetic_order": "none"}, "notes_on_the_results": {"notes": ["The remaining notes are on the crystal's structure and ground state.", "Its volume ends 5% smaller than in the measured structure from which it began. The calculation leaves out thermal and zero-point expansion."]}, "run_times": {"this_property": ["HSE06 single point with band energies, 2 runs (72 atoms): 26 s (9 k-points, bands at 4 k-points) and 64 s (12 k-points, bands at 7 k-points) on 32 vCPUs (Intel Xeon).", "HSE06+SOC single point with band energies (72 atoms, 9 k-points, bands at 4 k-points): 7.2 min on 32 vCPUs (Intel Xeon).", "Together these used 4.6 vCPU-hours."]}}